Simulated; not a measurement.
{"formula": "CaTiIrO6", "space_group": "P-31c", "property": "orbital make-up of the electronic states", "method": {"name": "r²SCAN, with Löwdin's projections of the states", "program": "our DFT code", "known_error": "In our tests on 61 crystals, our DFT code and VASP agreed within 0.05 eV on a centre and 1 point on a share nine times in ten, but another choice of orbitals often changes a share by 10 to 60% of itself, and typically moves a centre by 0.1 eV, or by 0.3 for an early metal's d and 0.7 for a metal's p."}, "notes": ["Our DFT code projects the states on free atoms' orbitals, made orthogonal by Löwdin's method, and our own script averages over energy, so counts and shares are approximate.", "A shell's centre is the mean energy of the middle 80% of its filled states, over all its element's atoms, and its marks are the means around their 10% and 90% points. Its count includes its share of the bonds, so a formally empty shell has one too.", "What a shell has below the lowest energy that is counted, as in the 2s bands of N, O and F, is left out, so its count can be short.", "Energies are from the valence-band top, and states are counted down to −12 eV. A shell may have gaps between its marks, so its centre is a mean and needn't be a level. Weight in a distant band can pull a mark far out, and the centre too.", "The shares of the highest filled and the lowest empty state are means over any states that are degenerate with them. Those within 0.3 eV can differ, since a flatter band nearby can outweigh that state.", "The rest of the states lies in shells that aren't named, such as most elements' outer s, or in no orbital, as between the atoms. Most metals' empty p shells aren't projected on, so their neighbours' counts and shares take in part of that weight.", "The empty d shell of Ca is projected on for the shares, and not for the counts.", "The d shell of Ca is wide enough to take in part of the neighbours' states, so its weight in the filled states can be too high.", "These states are calculated without spin–orbit coupling, which would split Ir 5d.", "The remaining notes are on the crystal's structure and ground state.", "With spin–orbit coupling a gap in r²SCAN is usually too narrow, so it needn't be nearer the real one than the gap without.", "The magnetic orders were compared without spin–orbit coupling, which is strong on Ir, and can change which is lowest.", "r²SCAN can choose the wrong magnetic order, or give one to a crystal that really has none."], "caution": "The crystal's structure or ground state is in some doubt; see the notes after the results.", "structure": {"cell": {"a": 5.121, "c": 10.014}, "sites": [["Ca", "2b", 0, 0, 0], ["Ti", "2c", "1/3", "2/3", 0.25], ["Ir", "2d", "2/3", "1/3", 0.25], ["O", "12i", 0.0049, 0.3695, 0.6443]], "relaxed_in": "r²SCAN", "starting_structure": "a calculated one from the Alexandria database"}, "values": {"filled_shells": {"Ti 3d": {"electrons_per_atom": 1.9, "centre_eV": -3.66, "lower_mark_eV": -6.0, "upper_mark_eV": -1.4}, "Ir 5d": {"electrons_per_atom": 6.0, "centre_eV": -5.01, "lower_mark_eV": -6.6, "upper_mark_eV": -0.3}, "O 2p": {"electrons_per_atom": 4.9, "centre_eV": -2.95, "lower_mark_eV": -5.9, "upper_mark_eV": -1.0}}, "shares_within_0.3_eV_of_the_valence_band_top_percent": {"O 2p": 60, "Ir 5d": 34, "Ti 3d": 2, "Ca 3d": 1, "the rest": 2}, "shares_within_0.3_eV_of_the_conduction_band_bottom_percent": {"Ir 5d": 49, "O 2p": 41, "Ti 3d": 6, "Ca 3d": 2, "the rest": 2}, "shares_of_the_highest_filled_state_percent": {"O 2p": 63, "Ir 5d": 32, "Ti 3d": 2, "Ca 3d": 1, "the rest": 2}, "shares_of_the_lowest_empty_state_percent": {"Ir 5d": 52, "O 2p": 36, "Ti 3d": 5, "Ca 3d": 4, "the rest": 2}}, "ground_state": {"method": "r²SCAN", "program": "our DFT code", "energy_above_hull_meV_per_atom": 39, "magnetic_order": "antiferromagnetic", "kind_of_order_is_decided_in_this_method": false}, "notes_on_the_results": {"notes": ["The remaining notes are on the crystal's structure and ground state.", "The magnetic order is undecided, since the states that were compared may fill their orbitals differently.", "The ground state's band edges weren't searched for again with spin–orbit coupling, so its gap with that may be too wide.", "Without a U, the gap in r²SCAN of a compound with moments on an open d shell can be several times too narrow."]}, "run_times": {"this_property": ["Our DFT code, r²SCAN single point with density of states, 2 runs (36 atoms, 72 k-points, 462-point k-mesh for the density of states, spin-polarised): 1.8 to 1.9 min each on 16 vCPUs (AMD EPYC).", "Of these, the runs added for the analysis of the shells (methods run: r²SCAN) used 31 vCPU-minutes.", "Of these, the runs added for the analysis of the band edges (methods run: r²SCAN) used 29 vCPU-minutes.", "A calculation may also rest on runs that weren't added for it."]}}